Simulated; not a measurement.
{"subject": "Segregation of F as an interstitial to the coincidence interface of tetragonal MoSi2(110) with N-terminated WC-type TaN(0001)", "series": ["Guests as interstitials at the coincidence interface of tetragonal MoSi2(110) with N-terminated WC-type TaN(0001), in which the guest changes", "F as an interstitial at the interfaces of MoSi2 (C11b), in which the other material or the faces that meet changes"], "method": "Plane-wave PAW r²SCAN, at a cutoff of 570 eV, with no spin–orbit coupling, zero-point energy or entropy. The periodic cell has 141 sites and one guest for every 0.71 nm² of the interface, 9.0 Å from its images. Its size is fixed, and its second interface, whose atoms are held, is 14.3 Å away across the MoSi2. The learned potential PET-MAD proposed forms at the interface from 66 starts. r²SCAN relaxed 7 of those forms, mostly the likeliest to be lowest. The perfect crystal, in a cell of 81 sites, was searched likewise. The potential also started the guest on the host's sites, with that atom pushed into a hole or onto the face, and in further holes. Forms that DFT found lower from those are included. Throughout, the perfect crystal included, the guest is an added atom. It may prefer another sort of site, which isn't compared here. A guest beside a vacancy wasn't tried, and a large one may lie lower there. Nor was it tried on the sites of the TaN or inside that, where it may lie lower. Relaxations ran to 0.015 eV/Å, looser than the program's default, on 6 k-points with a Gaussian smearing of 0.25 eV. Each energy is a single point on 33 k-points, at a smearing of 0.15 eV, with a search for lower electronic states, extrapolated to no smearing. In those the program solves a few k-points and interpolates to the rest, which isn't its default, and the search's trials take a coarser mesh. The other cells' meshes are about as dense. The other methods are such single points on r²SCAN's lowest structures, scaled to their own volume of MoSi2: PBEsol (510 eV, lengths × 0.9978) and RPBE (510 eV, lengths × 1.0101). Neighbours are an element's atoms up to 1.25 times as far as its nearest. A segregation energy is a form's energy less that of the guest's lowest form in the perfect crystal, so a negative one means that the interface binds it. The perfect crystal's lowest form was also relaxed in r²SCAN in a cell of 432 sites. That changes its lowest energy by -0.17 eV in r²SCAN, -0.16 eV in PBEsol and -0.16 eV in RPBE, and the segregation energies count from there. Whether the guest would dissolve or precipitate isn't tested.", "known_errors": "In our tests on 6 cases at interfaces, twice the area moved the lowest segregation energy by 0.04 eV on average (8% of the mean size, and at most 0.11 eV), and the change in the work of separation by 0.07 eV on average (8% of the mean size, and at most 0.18 eV). Harder searches on other potentials found a form over 0.05 eV lower, in the bulk or at the interface, in none of 20 random cases, and on the faces in 4 of 20. None of those tests had a compound wire or SiO2. An added guest in a conducting compound has many forms. In MoSi2 and WSi2 a defect's energy can converge slowly with the cell's size. So a weak binding's sign may differ at a lower coverage. ", "lab_check": "Too few measurements could be compared to pass or fail our segregation energies at interfaces. Against the only one, a loosely measured enthalpy at Al's interface with Al₂O₃, r²SCAN bound the guest too weakly, by 57% of the measured size.", "clean_interface": {"method": "r²SCAN", "surface_cells_of_wire_and_partner": [4, 9], "angle_between_their_shortest_lattice_vectors_deg": 0.1, "wire_strain_percent": 0, "partner_principal_strains_percent": [2.8, 2.5], "wire_thickness_A": 14.3, "partner_thickness_A": 10.6, "wire_atoms_in_a_full_layer": 12, "wire_atoms_added_at_the_interface": 6, "wires_outer_layers": [{"atoms": 6, "spacing_from_the_partners_first_layer_A": 1.35}, {"atoms": 12, "spacing_from_the_partners_first_layer_A": 3.45}], "pairs_across_the_interface": {"Mo-N": {"shortest_A": 2.06, "within_2.7_A": {"pairs_per_nm2": 8.5, "mean_A": 2.26}}, "Mo-Ta": {"shortest_A": 2.85, "within_3.89_A": {"pairs_per_nm2": 7.1, "mean_A": 3.18}}, "Si-N": {"shortest_A": 1.71, "within_2.18_A": {"pairs_per_nm2": 9.9, "mean_A": 1.8}}, "Si-Ta": {"shortest_A": 2.56, "within_3.37_A": {"pairs_per_nm2": 7.1, "mean_A": 2.83}}}, "work_of_separation_J_m2": 3.42, "parted_face": "The faces keep the interface's own arrangement or number of atoms, so they aren't both perfect.", "work_of_adhesion_against_a_perfect_face_J_m2": 2.63, "work_of_parting_one_layer_within_the_wire_J_m2": 4.0, "found_by": "learned potentials' searches over translations and the number of the wire's formula units, with the lowest forms relaxed in r²SCAN. The orientation and termination were chosen, and the interface was kept sharp.", "antisites": "The clean interface already has Si near a site of the crystal's Mo (0.3 Å from the plane). Sites here are named by their atoms in the clean cell. So a guest or vacancy in such an atom's place is really on the other sublattice, and its binding includes that antisite's removal, while the other element in its place restores the crystal's order."}, "in_the_perfect_crystal": [{"form": "interstitial", "r²SCAN": {"nearest_site_of_the_clean_cell_A": 0.96, "guest_to_neighbours_A": {"Si": [1.57], "Mo": [1.97]}, "guest_Voronoi_volume_A3": 10.6, "largest_move_of_the_host_A": 0.62, "guest_Bader_charge_e": -0.98}}, {"form": "interstitial", "r²SCAN": {"nearest_site_of_the_clean_cell_A": 1.03, "guest_to_neighbours_A": {"Si": [1.68], "Mo": [2.13, 2.13]}, "guest_Voronoi_volume_A3": 10.2, "largest_move_of_the_host_A": 0.65, "guest_Bader_charge_e": -0.97, "above_the_lowest_eV": 0.08}}], "at_the_interface": [{"form": "interstitial, 0.2 Å from the plane", "such_places_per_nm2": 1.41, "r²SCAN": {"nearest_site_of_the_clean_cell_A": 1.83, "guest_to_neighbours_A": {"Si": [1.64]}, "guest_Voronoi_volume_A3": 14.4, "largest_move_of_the_host_A": 0.22, "guest_Bader_charge_e": -0.92, "segregation_energy_eV": -4.93}}, {"form": "interstitial, 0.3 Å from the plane", "such_places_per_nm2": 1.41, "r²SCAN": {"nearest_site_of_the_clean_cell_A": 1.49, "guest_to_neighbours_A": {"Mo": [2.06, 2.11], "N": [2.45, 2.47, 2.73], "Si": [2.48, 2.75, 3.06, 3.08]}, "guest_Voronoi_volume_A3": 13.3, "largest_move_of_the_host_A": 1.63, "guest_Bader_charge_e": -0.72, "segregation_energy_eV": -4.75}}, {"form": "interstitial, 0.7 Å from the plane", "such_places_per_nm2": 1.41, "r²SCAN": {"nearest_site_of_the_clean_cell_A": 1.47, "guest_to_neighbours_A": {"Si": [1.74], "Mo": [2.24]}, "guest_Voronoi_volume_A3": 14.0, "largest_move_of_the_host_A": 1.11, "guest_Bader_charge_e": -0.89, "segregation_energy_eV": -4.71}}, {"form": "interstitial, 0.6 Å from the plane", "such_places_per_nm2": 1.41, "r²SCAN": {"nearest_site_of_the_clean_cell_A": 1.4, "guest_to_neighbours_A": {"Si": [1.79, 2.02], "Mo": [2.38], "N": [2.44, 2.73, 2.92]}, "guest_Voronoi_volume_A3": 13.3, "largest_move_of_the_host_A": 0.41, "guest_Bader_charge_e": -0.92, "segregation_energy_eV": -4.65}}, {"form": "interstitial, 0.4 Å from the plane", "such_places_per_nm2": 1.41, "r²SCAN": {"nearest_site_of_the_clean_cell_A": 1.39, "guest_to_neighbours_A": {"Si": [1.68, 1.91]}, "guest_Voronoi_volume_A3": 12.8, "largest_move_of_the_host_A": 0.5, "guest_Bader_charge_e": -0.98, "segregation_energy_eV": -4.64}}], "lowest_form": {"segregation_energy_eV": {"r²SCAN": -4.93, "PBEsol": -4.92, "RPBE": -4.78}, "agreement": "The methods agree on the sign. In r²SCAN, PBEsol and RPBE the interface binds the guest. They span 0.15 eV, or 3% of the largest."}, "cohesion": {"method": "The cell is parted between its two materials by 13 Å of vacuum, with a dipole correction, and relaxed. The change in the work of separation is the guest's energy on the faces less that in its lowest form at the interface (Rice and Wang's measure), so a positive one strengthens it and a negative one embrittles it. This is ideal brittle parting, with no plasticity, and it matters only as far as the guest gathers there. r²SCAN relaxed 9 forms on the faces, all but one from the potential. The two materials stay joined at the cell's second interface.", "lab_check": "This sort missed its lab check, of the sign of a guest's effect on adhesion. With the guest in the lowest form that counted on either face, r²SCAN (in some cases r²SCAN+rVV10) had the right sign in 12 of 13 cases where it lowers a measured adhesion, and in 6 of 11 where it raises one (3 of 11 before we found values on oxides' faces unsound, and stopped counting them). With the guest kept on the wire's face those were 9 of 13 and 9 of 11. Most of the measurements are loose, and a bare face can be far more reactive than a real one.", "doubts": ["Some of these results are doubtful; see the notes after them."], "with_the_guest_on_the_face_of_the_wire": {"form": "added, 1.2 Å beyond the outermost plane of the face of MoSi2", "r²SCAN": {"guest_to_neighbours_A": {"Mo": [2.1, 2.1]}, "largest_move_of_the_host_A": 0.11, "guest_Bader_charge_e": -0.71, "change_in_work_function_eV": 0.32, "segregation_energy_eV": -7.21}, "change_in_work_of_separation_eV_per_guest": {"r²SCAN": -2.28, "PBEsol": -2.32, "RPBE": -2.34}, "at_this_coverage": {"r²SCAN": {"J_m2": -0.52, "percent_of_the_clean_work": -15.1}}, "agreement": "The methods agree on the sign. In r²SCAN, PBEsol and RPBE it lowers the work of this parting, which isn't the easiest. They span 0.06 eV, or 3% of the largest."}, "with_the_guest_on_the_face_of_the_other_material": {"form": "added, on an atom of Ta that has come out through the N layer of the face of TaN", "r²SCAN": {"guest_to_neighbours_A": {"Ta": [1.86]}, "largest_move_of_the_host_A": 1.85, "guest_Bader_charge_e": -0.65, "change_in_work_function_eV": -0.35, "segregation_energy_eV": -8.24}, "change_in_work_of_separation_eV_per_guest": {"r²SCAN": -3.31, "PBEsol": -2.64, "RPBE": -3.33}, "at_this_coverage": {"r²SCAN": {"J_m2": -0.75, "percent_of_the_clean_work": -21.9}}, "agreement": "The methods agree on the sign. In r²SCAN, PBEsol and RPBE it lowers the work of separation of the interface. They span 0.69 eV, or 21% of the largest."}, "notes_on_the_results": {"doubts": ["Relaxed again without the guest, the host of the form on the MoSi2 ends in another form, 0.56 eV below the clean parted cell in r²SCAN. The guest's energies there count from that host. If it takes that form only once the guest has gone, they're too high by as much.", "In r²SCAN, on the faces, the cell without the guest is magnetic, which may be an artefact.", "So its faces are metastable, and the value of a guest that disturbs them is unsure by up to about 0.9 eV."]}}, "structure": {"about": "The lowest form at the interface, relaxed in r²SCAN, in Å, from the guest outwards. The interface is normal to z.", "cell": [[9.035, 0.0, 0.0], [4.496, 7.837, 0.0], [0.503, -0.389, 24.841]], "atoms": "F 0.00 0.00 0.00; Si -0.30 -0.02 -1.61; N -1.16 0.93 1.73; Si 2.57 0.13 0.05; N 0.70 -1.99 1.59; N 2.15 0.69 1.64; Ta 0.62 -0.13 2.84; Si 1.87 -1.15 -1.93; Si -2.42 1.66 0.65; Si -0.29 -3.07 0.45; Mo 2.01 1.42 -1.97; Si -0.31 2.48 -1.95; Si -2.39 -1.33 -1.76; Mo -0.18 -2.64 -1.94; Mo -2.53 1.28 -1.87; Mo 2.41 -2.45 0.10; N -2.44 -1.84 1.65; Si 0.74 3.50 -0.12; Ta -2.38 -0.20 2.89; N 0.67 3.37 1.59; Ta -0.80 2.53 2.87; Ta -0.88 -2.69 2.93; N -3.79 0.80 1.59; Si 0.88 0.67 -4.09; Mo -4.13 -1.06 0.33; N -2.39 3.26 1.55; Ta 2.18 2.48 2.82; Mo -1.38 -0.66 -4.13; N -0.83 0.73 4.35; Ta 2.16 -2.79 2.92; Si 4.24 0.15 -1.78; Si 0.90 -1.95 -4.13; Ta 3.69 -0.10 2.90; N 0.67 -1.86 4.33; Si -1.40 1.93 -4.13; N 2.16 0.73 4.31; Si -2.35 -3.88 -1.93; Mo 3.16 -0.66 -4.09; N -2.36 -1.88 4.38; N 3.71 3.49 1.57; Mo 0.87 3.29 -4.11; Si 4.31 2.63 -1.87; Si -1.33 -3.24 -4.15; Si -3.62 0.64 -4.09; N 0.68 3.35 4.33; Ta -3.85 -2.74 2.89; Si 3.15 1.98 -4.11; Mo -4.70 -2.64 -1.83; Ta 0.66 -0.13 5.74; Si -3.62 -1.95 -4.07; N -3.87 0.74 4.36; N -2.37 3.34 4.33; N -5.40 -1.92 1.71; Ta -2.35 -0.13 5.75; Ta -0.85 2.48 5.74; Ta 5.09 2.54 2.86; Si -0.26 0.00 -6.37; Ta -0.84 -2.74 5.76; N 3.66 3.36 4.33; Ta 2.16 2.48 5.74; Ta 2.17 -2.74 5.76; Mo 2.01 1.31 -6.36; Si 2.04 -1.29 -6.36; Ta 3.66 -0.13 5.77; Si -0.24 2.63 -6.37; Mo -0.22 -2.60 -6.39; Si -2.48 -1.29 -6.35; Mo -2.50 1.32 -6.39; N -5.36 -1.86 4.36; N -0.84 0.75 7.15; N 0.68 -1.87 7.16; Ta -3.86 -2.75 5.75; N 2.16 0.74 7.18; Mo 5.42 3.27 -4.12; Si 4.27 0.00 -6.37; Si 1.99 3.92 -6.37; N -2.36 -1.88 7.14; Si 6.56 3.81 -1.81; Si -5.85 -3.26 -4.07; N 0.65 3.35 7.14; Si 4.29 2.63 -6.36; Ta 5.16 2.48 5.75; N -3.86 0.74 7.17; N -2.37 3.35 7.14; Mo -4.75 -2.60 -6.37; Ta 0.65 -0.14 8.62; Si 0.89 0.67 -8.61; N 3.66 3.35 7.16; Mo -1.37 -0.64 -8.65; Ta -2.33 -0.14 8.58; Si 0.88 -1.95 -8.65; Si -1.39 1.96 -8.65; Ta -0.85 2.50 8.60; Ta -0.83 -2.72 8.58; N -5.36 -1.87 7.15; Mo 3.15 -0.63 -8.62; Mo 0.88 3.27 -8.62; Ta 2.16 2.48 8.67; Ta 2.19 -2.76 8.60; Si -1.35 -3.24 -8.64; Si 3.12 1.96 -8.61; Si -3.61 0.67 -8.64; Ta 3.67 -0.13 8.68; Si -3.63 -1.95 -8.62; Ta -3.87 -2.76 8.59; Si 6.53 3.93 -6.36; N -0.88 0.71 9.93; N 2.05 0.67 9.89; N 0.63 -1.89 9.93; N -2.35 -1.88 9.87; N 0.63 3.35 9.80; Ta 5.17 2.48 8.66; N -3.72 0.65 9.82; N 3.67 -1.89 9.80; Mo 5.40 3.28 -8.62; Si -5.85 -3.24 -8.62; Si -0.28 0.00 -10.94; N 3.65 3.51 9.81; Mo 1.99 1.31 -10.85; Si 2.02 -1.28 -10.88; Si -0.24 2.62 -10.89; Mo -0.24 -2.59 -10.93; Mo -2.50 1.32 -10.93; Si -2.47 -1.27 -11.01; Mo -0.87 -1.02 11.47; Si 1.48 0.34 11.59; Si -0.86 1.55 11.58; Si 1.98 3.96 -10.89; Si -2.54 3.92 -10.84; Si -4.75 -0.02 -10.89; Si 1.36 -2.29 11.58; Si 4.29 2.64 -10.78; Si -3.30 0.34 11.53; Mo -4.74 -2.59 -10.84; Si -3.06 -2.29 11.52; Si -0.90 -3.80 11.53; Mo 1.32 2.93 11.78; N 6.66 3.34 9.80; Mo 3.65 -1.09 11.78; Si 3.69 1.62 12.02; Mo 5.94 2.92 11.75; Si -5.41 -3.65 11.93"}, "run_times": ["relaxations with the learned potential PET-MAD, which propose the guest's sites, 4 runs (81 to 141 atoms): 161 to 316 s each on 16 vCPUs (AMD EPYC, Intel Xeon).", "r²SCAN relaxation, 38 runs (81 to 142 atoms): 83 to 2,536 s each on 8 vCPUs (AMD EPYC, AMD EPYC 9755, Intel Xeon).", "r²SCAN single point, with a search for lower electronic states, in the DFT code, 5 runs (81 to 82 atoms): 350 to 1,269 s each on 8 vCPUs (AMD EPYC, Intel Xeon).", "PBEsol stresses of the perfect crystal, for its lattice, in the DFT code (3 atoms): 20 s on 16 vCPUs (AMD EPYC).", "PBEsol single point, with a search for lower electronic states, in the DFT code, 4 runs (81 to 82 atoms): 134 to 253 s each on 8 vCPUs (AMD EPYC).", "RPBE stresses of the perfect crystal, for its lattice, in the DFT code (3 atoms): 19 s on 16 vCPUs (AMD EPYC).", "RPBE single point, with a search for lower electronic states, in the DFT code, 4 runs (81 to 82 atoms): 151 to 245 s each on 8 vCPUs (AMD EPYC).", "r²SCAN single point, with a search for lower electronic states, in the DFT code, 6 runs (141 to 142 atoms): 719 to 2,454 s each on 16 vCPUs (AMD EPYC, Intel Xeon).", "PBEsol single point, with a search for lower electronic states, in the DFT code, 10 runs (141 to 433 atoms): 25 to 70 s each on one H100.", "RPBE single point, with a search for lower electronic states, in the DFT code, 10 runs (141 to 433 atoms): 26 to 78 s each on one H100.", "r²SCAN relaxation, in which at least one calculation stopped for want of memory, 17 runs: 187 to 1,053 s each on 8 vCPUs (AMD EPYC, AMD EPYC 9755, Intel Xeon).", "r²SCAN relaxation, 18 runs (141 to 433 atoms): 22 to 38 s each on one H100.", "r²SCAN single point, with a search for lower electronic states, in the DFT code, 8 runs (141 to 433 atoms): 63 to 298 s each on one H100.", "rev-vdW-DF2 stresses of the perfect crystal, for its lattice, in the DFT code (3 atoms): 36 s on 16 vCPUs (Intel Xeon).", "rev-vdW-DF2 single point, with a search for lower electronic states, in the DFT code, 2 runs (81 to 82 atoms): 183 to 249 s each on 8 vCPUs (AMD EPYC, Intel Xeon).", "rev-vdW-DF2 single point, with a search for lower electronic states, in the DFT code, 2 runs (432 to 433 atoms): 29 to 45 s each on one H100."]}